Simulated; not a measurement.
{"material": "amorphous SiO₂/largely crystalline HfO₂ with an oxide layer of 75% B and 25% Li", "family": "dipole layers between amorphous silica and largely crystalline hafnia", "design": {"dopant": "Li", "codopant": "B", "share": 75}, "added_cations_1e14_per_cm2": {"B": 5.44, "Li": 1.81}, "method": "Learned potentials made this structure. NEP89 quenched the two films, and PET-MAD relaxed them, and then, with every mass set to 25 u, melted the middle of the stack at 5000 K, held it at 3200 K for 4.5 ps, cooled it to 1400 K in 9 ps and then to 100 K, and relaxed it. r²SCAN at 500 eV (PAW, Γ point, dipole correction) then relaxed it for up to 12 steps, towards 0.12 eV/Å. Atoms tagged 0 stayed where the potentials put them, and those tagged 2 moved as one body. The undoped stacks' and crystalline oxides' values were calculated beforehand in the DFT code, with the same PAW files. A threshold shift is the vacuum step of a blank, which is the same stack with a layer of HfO₂, less this stack's.", "check_against_measurements": "This method missed its check: for six elements, differences between mean shifts were 0.32 V off, where 0.25 was allowed and predicting no change gives 0.44. That supports a large change's direction, and not its size. The other quantities are unchecked. No measured shift was compared for B. No measured shift was compared for Li.", "limits": "There is no silicon channel, gate metal or fixed charge, and the layer was put at the interface by hand. The potentials have no explicit long-range electrostatics. PET-MAD's energies favour large dipoles more than r²SCAN's do, so it probably exaggerates differences between layers. The slab's free faces can set its gap. The melt's height is fixed by an assumed volume for each oxide, which the added thickness mostly repeats.", "note": "This is one small glass. Its step scatters from glass to glass by 0.6 to 1.2 V, depending on the layer, so only the mean of many is a prediction. A state's shares are as the DFT code divides it among the atoms, and another division would give other shares.", "zero_of_the_shifts": "The blank only adds HfO₂ to HfO₂, which should shift nothing, yet its vacuum step lies 0.26 ± 0.05 V from that of the stack with no layer, for an unknown cause. So the zero of these shifts is unsure by about that much, and those from the blank were mostly more negative than the measured ones.", "threshold_shift_of_all_cells_V": {"mean": -0.619, "standard_error": 0.096, "cells": 128, "mean_from_the_stack_with_no_layer": -0.355}, "r2SCAN": {"vacuum_step_hafnia_less_silica_eV": 0.42, "slab_gap_eV": 3.012, "highest_filled_state_shares": {"O": 0.94, "Si": 0.0, "Hf": 0.03, "B": 0.02, "Li": 0.01}, "lowest_empty_state_shares": {"O": 0.62, "Si": 0.38, "Hf": 0.0, "B": 0.0, "Li": 0.0}, "threshold_shift_V": -2.115, "largest_force_left_eV_per_angstrom": 0.099, "dopants": {"B": {"effective_coordination_number": 2.78, "oxygen_bond_angstrom": 1.357, "share_of_its_oxygens_on_Si": 0.29, "share_of_its_oxygens_on_Hf": 0.43}, "Li": {"effective_coordination_number": 3.17, "oxygen_bond_angstrom": 2.01, "share_of_its_oxygens_on_Si": 0.14, "share_of_its_oxygens_on_Hf": 0.43}}, "Si_O_Si_bridges": 45, "oxygens_on_one_Si": 5, "O_O_bonds": 0}, "structure_from_the_learned_potentials": {"cell_angstrom": [10.5, 10.5, 28.0], "elements": "O O O O O Si Si O O O O O O O Si O O Si O O O Si Si Si Si O O Si O O O Si O Si O O O O O O O Si O O O Si O Si O O Si Si O O Si O Si O O Si Si O O O Si O Si O O Si O Si O O O O Hf Hf O Hf Hf O O O O O O O O Hf O O Hf Hf O Hf O Hf Hf O O O Hf O Hf Hf O Hf O Hf O O O O Hf O Hf Hf O Hf O Hf O Hf O O O O O O O O O O O O O O O Hf Hf Hf O O O O B Li O O B O B O B B Li O O B O O", "tags": "000100001100000111100001011101001111100100100110101111101101001110011110211212212211111222212122211111211222112122121222111211122212112221212112111111111111111111", "positions_angstrom": [[8.595, 2.858, 5.045], [7.49, 2.323, 7.356], [4.572, 2.184, 7.64], [4.756, 6.028, 11.426], [8.938, 7.068, 8.297], [7.246, 3.088, 5.947], [4.482, 1.883, 6.051], [7.182, 4.684, 6.229], [7.774, 3.121, 11.593], [4.763, 0.131, 9.276], [0.291, 10.341, 7.71], [3.583, 8.041, 5.594], [9.866, 8.601, 6.004], [5.073, 6.066, 6.158], [10.054, 2.414, 5.648], [10.039, 4.64, 11.395], [2.034, 5.522, 11.806], [5.202, 1.612, 8.993], [2.549, 1.513, 11.8], [5.875, 2.416, 5.367], [7.478, 7.368, 6.195], [3.532, 6.531, 6.198], [8.811, 2.454, 8.278], [4.672, 7.636, 11.47], [6.568, 6.095, 6.732], [8.789, 3.734, 9.224], [2.494, 9.878, 10.375], [3.756, 2.217, 12.673], [2.935, 6.519, 7.718], [3.372, 4.684, 9.711], [10.207, 0.818, 5.31], [3.209, 9.513, 6.181], [3.835, 3.743, 12.206], [10.109, 8.833, 11.478], [0.621, 9.919, 12.15], [0.982, 1.861, 14.44], [9.0, 1.145, 9.198], [2.65, 5.409, 5.384], [6.499, 6.269, 8.353], [6.002, 2.366, 10.072], [4.184, 0.282, 5.806], [2.167, 3.931, 5.925], [1.011, 5.788, 9.441], [8.343, 9.506, 7.822], [10.048, 2.59, 7.258], [7.68, 6.806, 9.338], [5.25, 1.641, 12.451], [9.527, 10.202, 8.72], [7.888, 5.728, 10.525], [0.786, 3.398, 5.222], [3.502, 5.006, 11.306], [2.14, 10.43, 11.879], [9.979, 9.295, 9.938], [4.339, 8.137, 9.94], [0.637, 5.825, 11.04], [2.064, 4.099, 7.559], [3.631, 9.444, 9.318], [3.429, 7.918, 12.452], [1.741, 9.798, 5.586], [8.56, 4.256, 10.741], [8.673, 8.107, 7.028], [3.147, 9.31, 7.784], [0.121, 7.294, 11.485], [5.934, 8.461, 12.09], [7.233, 9.136, 11.36], [3.262, 2.797, 5.52], [2.335, 5.307, 8.63], [7.301, 8.232, 9.997], [7.034, 0.219, 11.069], [6.803, 1.71, 11.814], [8.638, 8.908, 12.157], [0.245, 10.005, 6.12], [3.966, 2.819, 22.888], [5.119, 2.811, 19.24], [5.278, 4.502, 17.285], [1.525, 2.818, 22.948], [8.963, 1.038, 18.808], [2.674, 4.567, 22.523], [9.174, 8.067, 20.934], [0.828, 9.647, 17.323], [0.086, 6.317, 21.424], [9.215, 9.822, 22.884], [5.063, 6.271, 19.212], [5.046, 1.134, 17.186], [9.175, 4.604, 14.504], [5.024, 9.918, 19.29], [2.524, 10.099, 18.506], [9.214, 2.822, 22.887], [6.773, 2.82, 22.941], [2.673, 1.067, 22.522], [6.454, 1.07, 21.123], [4.117, 8.523, 14.661], [7.92, 4.569, 22.515], [3.836, 4.599, 18.773], [1.524, 9.816, 22.947], [0.087, 2.819, 21.418], [9.177, 1.076, 20.93], [1.108, 2.959, 17.679], [3.827, 1.14, 18.816], [7.489, 8.106, 17.33], [4.949, 8.124, 17.507], [5.88, 7.075, 15.428], [2.673, 8.066, 22.524], [7.811, 9.79, 19.165], [1.134, 6.314, 17.746], [5.335, 6.32, 21.414], [6.45, 4.57, 21.124], [7.921, 8.068, 22.516], [7.762, 6.193, 18.859], [6.391, 2.7, 17.25], [3.926, 1.07, 20.936], [10.318, 9.734, 19.18], [6.774, 6.32, 22.94], [3.967, 9.822, 22.894], [8.853, 8.03, 18.82], [3.925, 8.073, 20.937], [3.537, 8.188, 18.811], [7.923, 1.07, 22.514], [1.202, 1.068, 21.132], [0.089, 9.817, 21.417], [10.324, 6.307, 19.323], [8.971, 4.602, 18.834], [2.573, 2.761, 19.005], [5.336, 2.819, 21.415], [2.976, 10.031, 13.225], [7.831, 2.955, 18.663], [0.035, 1.173, 17.535], [1.2, 4.57, 21.137], [1.526, 6.317, 22.955], [3.969, 6.32, 22.891], [6.034, 9.531, 15.536], [6.774, 9.82, 22.942], [10.343, 4.593, 17.329], [2.547, 6.375, 19.164], [9.171, 4.575, 20.932], [3.922, 4.573, 20.934], [9.215, 6.319, 22.895], [10.311, 2.902, 19.342], [1.202, 8.064, 21.135], [6.373, 9.782, 17.598], [5.335, 9.82, 21.418], [6.215, 6.46, 17.353], [7.595, 0.909, 17.323], [6.451, 8.07, 21.125], [6.923, 2.318, 15.276], [10.204, 7.921, 17.297], [10.466, 0.975, 14.96], [5.335, 0.776, 15.059], [7.734, 4.851, 16.567], [2.35, 1.915, 16.377], [7.879, 1.727, 14.49], [2.171, 8.002, 17.223], [8.477, 4.742, 15.517], [3.398, 2.104, 14.265], [5.408, 8.336, 15.218], [3.528, 8.804, 13.509], [10.09, 3.222, 13.695], [0.318, 10.271, 15.434], [7.611, 1.311, 13.225], [2.26, 1.935, 15.04], [9.225, 1.594, 14.885], [2.352, 4.685, 17.306]]}, "structure_after_r2SCAN": {"cell_angstrom": [10.5, 10.5, 28.0], "elements": "O O O O O Si Si O O O O O O O Si O O Si O O O Si Si Si Si O O Si O O O Si O Si O O O O O O O Si O O O Si O Si O O Si Si O O Si O Si O O Si Si O O O Si O Si O O Si O Si O O O O Hf Hf O Hf Hf O O O O O O O O Hf O O Hf Hf O Hf O Hf Hf O O O Hf O Hf Hf O Hf O Hf O O O O Hf O Hf Hf O Hf O Hf O Hf O O O O O O O O O O O O O O O Hf Hf Hf O O O O B Li O O B O B O B B Li O O B O O", "tags": "000100001100000111100001011101001111100100100110101111101101001110011110211212212211111222212122211111211222112122121222111211122212112221212112111111111111111111", "positions_angstrom": [[8.595, 2.858, 5.045], [7.49, 2.323, 7.356], [4.572, 2.184, 7.64], [4.765, 6.109, 11.428], [8.938, 7.068, 8.297], [7.246, 3.088, 5.947], [4.482, 1.883, 6.051], [7.182, 4.684, 6.229], [7.803, 3.161, 11.562], [4.815, 0.133, 9.242], [0.291, 10.341, 7.71], [3.583, 8.041, 5.594], [9.866, 8.601, 6.004], [5.073, 6.066, 6.158], [10.054, 2.414, 5.648], [10.077, 4.679, 11.38], [2.067, 5.554, 11.8], [5.245, 1.619, 8.974], [2.54, 1.653, 11.765], [5.875, 2.416, 5.367], [7.478, 7.368, 6.195], [3.532, 6.531, 6.198], [8.811, 2.454, 8.278], [4.675, 7.711, 11.524], [6.568, 6.095, 6.732], [8.824, 3.749, 9.207], [2.486, 10.018, 10.314], [3.823, 2.275, 12.604], [2.935, 6.519, 7.718], [3.392, 4.722, 9.704], [10.207, 0.818, 5.31], [3.209, 9.513, 6.181], [3.925, 3.81, 12.176], [10.137, 8.873, 11.477], [0.62, 10.016, 12.09], [1.223, 2.506, 14.526], [9.009, 1.147, 9.192], [2.65, 5.409, 5.384], [6.499, 6.269, 8.353], [6.103, 2.384, 9.987], [4.184, 0.282, 5.806], [2.167, 3.931, 5.925], [1.022, 5.811, 9.436], [8.343, 9.506, 7.822], [10.048, 2.59, 7.258], [7.676, 6.824, 9.339], [5.285, 1.66, 12.316], [9.527, 10.202, 8.72], [7.918, 5.748, 10.513], [0.786, 3.398, 5.222], [3.54, 5.062, 11.294], [2.122, 10.565, 11.815], [9.976, 9.285, 9.924], [4.288, 8.196, 9.997], [0.671, 5.871, 11.039], [2.064, 4.099, 7.559], [3.634, 9.495, 9.315], [3.496, 7.995, 12.572], [1.741, 9.798, 5.586], [8.599, 4.283, 10.724], [8.673, 8.107, 7.028], [3.147, 9.31, 7.784], [0.196, 7.349, 11.483], [5.959, 8.531, 12.082], [7.271, 9.16, 11.36], [3.262, 2.797, 5.52], [2.335, 5.307, 8.63], [7.301, 8.249, 9.992], [7.123, 0.247, 11.068], [6.877, 1.731, 11.809], [8.668, 8.898, 12.15], [0.245, 10.005, 6.12], [4.224, 3.438, 22.648], [5.379, 3.403, 18.976], [5.524, 5.105, 17.055], [1.782, 3.437, 22.709], [9.203, 1.65, 18.578], [2.932, 5.186, 22.283], [9.432, 8.686, 20.694], [1.099, 10.246, 17.129], [0.343, 6.936, 21.184], [9.473, 10.442, 22.644], [5.322, 6.879, 18.982], [5.324, 1.722, 16.947], [9.413, 5.221, 14.284], [5.278, 10.533, 19.039], [2.77, 10.671, 18.345], [9.472, 3.441, 22.647], [7.031, 3.439, 22.702], [2.931, 1.686, 22.282], [6.712, 1.689, 20.883], [4.336, 8.989, 14.601], [8.178, 5.188, 22.276], [4.087, 5.197, 18.538], [1.782, 10.435, 22.707], [0.345, 3.438, 21.178], [9.434, 1.695, 20.691], [1.355, 3.557, 17.494], [4.055, 1.745, 18.55], [7.751, 8.706, 17.121], [5.214, 8.711, 17.27], [6.2, 7.613, 15.22], [2.931, 8.685, 22.284], [8.073, 10.406, 18.931], [1.403, 6.916, 17.497], [5.593, 6.939, 21.174], [6.708, 5.189, 20.885], [8.178, 8.688, 22.276], [8.029, 6.79, 18.626], [6.645, 3.308, 17.05], [4.184, 1.689, 20.697], [10.575, 10.362, 18.939], [7.032, 6.939, 22.7], [4.225, 10.441, 22.654], [9.122, 8.638, 18.588], [4.183, 8.692, 20.697], [3.806, 8.788, 18.581], [8.181, 1.689, 22.274], [1.46, 1.688, 20.893], [0.347, 10.436, 21.178], [10.59, 6.913, 19.076], [9.237, 5.212, 18.605], [2.824, 3.386, 18.817], [5.594, 3.438, 21.175], [2.993, 10.175, 13.112], [8.089, 3.559, 18.454], [0.243, 1.801, 17.273], [1.458, 5.189, 20.897], [1.784, 6.936, 22.715], [4.227, 6.939, 22.651], [6.269, 10.078, 15.329], [7.032, 10.439, 22.702], [10.596, 5.193, 17.084], [2.811, 6.967, 18.904], [9.429, 5.194, 20.692], [4.18, 5.192, 20.694], [9.473, 6.938, 22.656], [10.577, 3.52, 19.101], [1.46, 8.683, 20.895], [6.636, 10.385, 17.382], [5.593, 10.439, 21.179], [6.483, 7.047, 17.159], [7.856, 1.521, 17.081], [6.709, 8.69, 20.885], [7.157, 2.888, 15.042], [10.473, 8.533, 17.072], [10.665, 1.558, 14.849], [5.525, 1.303, 14.938], [7.984, 5.388, 16.361], [2.68, 2.281, 16.391], [8.042, 2.138, 14.33], [2.436, 8.614, 16.987], [8.72, 5.321, 15.307], [3.61, 2.19, 14.219], [5.674, 8.858, 15.075], [3.636, 9.025, 13.493], [10.351, 3.769, 13.671], [0.506, 10.824, 15.232], [7.626, 1.404, 13.247], [2.519, 2.3, 15.063], [9.44, 2.154, 14.562], [2.608, 5.251, 17.061]]}, "run_times": ["melt and quench of 2 cells with the learned potential PET-MAD, 64 runs (162 atoms): 2,270 to 5,914 s each on 4 vCPUs (AMD EPYC, Intel Xeon).", "r²SCAN relaxation, 128 runs (162 atoms): 100 to 643 s each on 16 vCPUs (AMD EPYC, Intel Xeon).", "HSE06 single point, 4 runs (162 atoms): 391 to 588 s each on 16 vCPUs (AMD EPYC)."]}